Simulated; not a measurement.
{"formula": "Mg2PdAl6", "space_group": "P-3m1", "property": "electric field gradients and quadrupole couplings", "method": {"name": "r²SCAN", "program": "our DFT code", "known_error": "In our tests on 74 crystals, 83 quadrupole couplings of various elements lay typically 10% from the measured ones, and within 25% four times in five, though small ones can be far off."}, "notes": ["The gradients are for atoms at rest. Vzz is the tensor's principal value of largest size. A coupling is the size of eQVzz/h, for the isotope's tabulated quadrupole moment Q (Stone, IAEA, INDC(NDS)-0833, 2021).", "The gradient at Pd is what is left of large parts that cancel. In our repeats of gradients over 0.3 × 10²¹ V/m² that passed our other checks, our DFT code's and VASP's sizes differed by over a quarter at 3 of 36 sites of Pd and 12 of 55 of Pt."], "caution": "Some of these results are doubtful; see the notes after them.", "structure": {"cell": {"a": 5.44, "c": 6.265}, "sites": [["Mg", "2d", "1/3", "2/3", 0.091], ["Pd", "1a", 0, 0, 0], ["Al", "6i", 0.1685, 0.8315, 0.6742]], "relaxed_in": "r²SCAN", "starting_structure": "a calculated one from the Alexandria database"}, "values": {"sites": {"Mg": {"Vzz_1e21_V_per_m2": 0.78, "asymmetry": 0.0, "isotope": "25Mg", "quadrupole_coupling_size_MHz": 3.77, "highest_NQR_line_MHz": 1.13}, "Pd": {"Vzz_1e21_V_per_m2": -2.88, "asymmetry": 0.0, "isotope": "105Pd", "quadrupole_coupling_size_MHz": 45.9, "highest_NQR_line_MHz": 13.8}, "Al": {"Vzz_1e21_V_per_m2": 0.87, "asymmetry": 0.42, "Vzz_axis": "at right angles to c", "isotope": "27Al", "quadrupole_coupling_size_MHz": 3.08, "highest_NQR_line_MHz": 0.895}}}, "ground_state": {"method": "r²SCAN", "program": "our DFT code", "energy_above_hull_meV_per_atom": 88, "magnetic_order": "none"}, "notes_on_the_results": {"notes": ["By Löwdin's projections, Al's p orbital along the axis of Vzz holds 0.82 electrons, and the two across it 0.81 each on average. These counts move charge from anions to cations, so they compare only between sites with like neighbours, and to about 0.03 electron. In our tests an imbalance of under 0.2 electron followed the gradient poorly.", "At Mg and Pd, a coarser mesh of k-points may change the gradient by up to a quarter, or by 0.04 × 10²¹ V/m² where it is small."]}, "run_times": {"this_property": ["Our DFT code, r²SCAN single point with electric field gradients, 2 runs (9 atoms): 5 s (1,152 k-points) and 9 s (2,925 k-points) on 16 vCPUs (AMD EPYC).", "Our DFT code, r²SCAN single point (9 atoms, 648 k-points): 11 s on 4 vCPUs (AMD EPYC).", "Together these used 4.5 vCPU-minutes."]}}